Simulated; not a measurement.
{"formula": "CuMnSnSe4", "space_group": "Imma", "property": "magnetic ground state among collinear orders", "method": {"name": "r²SCAN", "program": "dft", "known_error": "On metals of V to Ni other than oxides and halides in our tests, it told rightly whether a magnet has a net moment or is an antiferromagnet in 82 of 96, made strong magnets' net moments 14% too large on average, and gave moments to 13 of 22 that have no magnetic order. Its competing phases and elements may have used one too. Put on one zero, their energies agreed within 0.13 meV per atom in nine of ten, but about one magnetic run in fifty ended in another state."}, "notes": ["The moments are spins alone, and a site's is that within a sphere whose radius is about 0.4 of its atom's shortest bond.", "A label such as Se1 counts that element's sites, in the structure's order.", "The values with spin–orbit coupling rest on a further run, with no atom moved and the spins started along c. All the others leave it out.", "The polarisation is averaged over about 0.1 eV.", "Moments that are too large can reverse the polarisation's sign, as they do in iron.", "In our tests r²SCAN made most magnetic metals' net moments too large, a few by over half. A weak moment can be several times too large, and even a large one may not be real.", "Without a U, r²SCAN can turn an insulating sulfide or selenide with moments into a metal, as r²SCAN did GaV₄S₈ in our tests, though most such metals had no gap in HSE06 either."], "caution": "Some of these results are doubtful; see the notes after them.", "values": {"magnetic_order": "ferromagnetic", "kind_of_order_is_decided_in_this_method": true, "net_moment_μB_per_formula_unit": 3.95, "magnetisation_T": 0.29, "site_moments_μB": {"Cu": -0.09, "Mn": 4.0, "Se1": -0.07}, "spin_polarisation_at_fermi_level_percent": 78, "with_spin_orbit": {"sizes_of_spin_moments_μB": {"Mn": 4.0}, "net_spin_moment_μB_per_formula_unit": 3.95}, "without_it_on_the_same_k_points": {"sizes_of_spin_moments_μB": {"Mn": 4.0}, "net_spin_moment_μB_per_formula_unit": 3.95}, "list_of_orders": [{"order": "parallel spins", "energy_meV_per_magnetic_atom": 0}, {"order": "spins opposed in none of the Mn–Mn pairs at 3.80 Å and half at 6.61 Å", "energy_meV_per_magnetic_atom": 45}, {"order": "spins opposed in all of the Mn–Mn pairs at 3.80 Å and all at 6.61 Å", "energy_meV_per_magnetic_atom": 53}, {"order": "spins opposed in none of the Mn–Mn pairs at 3.80 Å and 3/4 at 6.61 Å", "energy_meV_per_magnetic_atom": 62}]}, "structure": {"cell": {"a": 7.594, "b": 7.736, "c": 10.722}, "sites": [["Cu", "4e", 0, 0.25, 0.6361], ["Mn", "4c", 0.25, 0.25, 0.25], ["Sn", "4a", 0, 0, 0], ["Se", "8h", 0, 0.0165, 0.2508], ["Se", "8i", 0.2482, 0.25, 0.4929]], "relaxed_in": "r²SCAN", "starting_structure": "a calculated one from the Alexandria database"}, "ground_state": {"method": "r²SCAN", "program": "dft", "energy_above_hull_meV_per_atom": 9}, "notes_on_the_results": {"notes": ["By their coarse meshes of k-points, the list's energies can be several meV off.", "This is the lowest state found from eight collinear starts. The list's distances and energies, per Mn, are from rougher runs with fewer k-points, on the structure relaxed from parallel spins. With the two compared states relaxed and with the full k-points, the best other state lies 39 meV per Mn higher. The list leaves out further states, from +82 up."]}}